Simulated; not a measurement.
{"material": "amorphous SiO₂/largely crystalline HfO₂ with an oxide layer of 75% Ba and 25% Lu", "family": "dipole layers between amorphous silica and largely crystalline hafnia", "design": {"dopant": "Ba", "codopant": "Lu", "share": 25}, "added_cations_1e14_per_cm2": {"Ba": 5.44, "Lu": 1.81}, "method": "Learned potentials made this structure. NEP89 quenched the two films, and PET-MAD relaxed them, and then, with every mass set to 25 u, melted the middle of the stack at 5000 K, held it at 3200 K for 4.5 ps, cooled it to 1400 K in 9 ps and then to 100 K, and relaxed it. r²SCAN at 500 eV (PAW, Γ point, dipole correction) then relaxed it for up to 12 steps, towards 0.12 eV/Å. Atoms tagged 0 stayed where the potentials put them, and those tagged 2 moved as one body. The undoped stacks' and crystalline oxides' values were calculated beforehand in the DFT code, with the same PAW files. A threshold shift is the vacuum step of a blank, which is the same stack with a layer of HfO₂, less this stack's.", "check_against_measurements": "This method missed its check: for six elements, differences between mean shifts were 0.32 V off, where 0.25 was allowed and predicting no change gives 0.44. That supports a large change's direction, and not its size. The other quantities are unchecked. No measured shift was compared for Ba. No measured shift was compared for Lu.", "limits": "There is no silicon channel, gate metal or fixed charge, and the layer was put at the interface by hand. The potentials have no explicit long-range electrostatics. PET-MAD's energies favour large dipoles more than r²SCAN's do, so it probably exaggerates differences between layers. The slab's free faces can set its gap. The melt's height is fixed by an assumed volume for each oxide, which the added thickness mostly repeats.", "note": "This is one small glass. Its step scatters from glass to glass by 0.6 to 1.2 V, depending on the layer, so only the mean of many is a prediction. A state's shares are as the DFT code divides it among the atoms, and another division would give other shares.", "zero_of_the_shifts": "The blank only adds HfO₂ to HfO₂, which should shift nothing, yet its vacuum step lies 0.26 ± 0.05 V from that of the stack with no layer, for an unknown cause. So the zero of these shifts is unsure by about that much, and those from the blank were mostly more negative than the measured ones.", "threshold_shift_of_all_cells_V": {"mean": -1.091, "standard_error": 0.083, "cells": 128, "mean_from_the_stack_with_no_layer": -0.827}, "r2SCAN": {"vacuum_step_hafnia_less_silica_eV": -0.488, "slab_gap_eV": 3.981, "highest_filled_state_shares": {"O": 0.83, "Si": 0.01, "Hf": 0.01, "Ba": 0.08, "Lu": 0.08}, "lowest_empty_state_shares": {"O": 0.39, "Si": 0.0, "Hf": 0.61, "Ba": 0.0, "Lu": 0.0}, "threshold_shift_V": -1.037, "largest_force_left_eV_per_angstrom": 0.104, "dopants": {"Ba": {"effective_coordination_number": 4.83, "oxygen_bond_angstrom": 2.643, "share_of_its_oxygens_on_Si": 0.55, "share_of_its_oxygens_on_Hf": 0.41}, "Lu": {"effective_coordination_number": 5.11, "oxygen_bond_angstrom": 2.184, "share_of_its_oxygens_on_Si": 0.2, "share_of_its_oxygens_on_Hf": 0.7}}, "Si_O_Si_bridges": 44, "oxygens_on_one_Si": 8, "O_O_bonds": 0}, "structure_from_the_learned_potentials": {"cell_angstrom": [10.5, 10.5, 30.0], "elements": "O Si Si O O O Si O O O O Si O Si Si O Si Si O O O Si Si O O O O O O O O O Si O O O Si Si O O O Si O O O O Si O Si O Si O O O O Si O O Si Si O O Si Si O O Si O Si O O O Hf O O Hf O O Hf O O O Hf Hf Hf O O Hf O O Hf O O Hf O O O Hf O O O O O O Hf Hf O O O O O O O O O O O Hf Hf O O O O O O Hf Hf O O Hf O O Hf Hf Hf O O O O Hf O Hf Hf Hf Ba O Ba O Lu Ba O O Lu O Ba O Ba Ba O O O", "tags": "11011110011110101111101110110111100101000000001100000110011111001001000012212211222112212211122211111112211121121222122111212212221122222111122111111111111111111", "positions_angstrom": [[1.784, 2.713, 9.729], [1.606, 7.896, 9.57], [0.545, 3.571, 9.091], [0.431, 2.67, 12.701], [0.005, 4.59, 10.23], [8.485, 3.3, 12.195], [4.564, 2.586, 12.992], [4.433, 6.752, 5.504], [5.133, 9.379, 6.0], [8.91, 9.664, 10.873], [4.876, 5.555, 9.745], [9.981, 6.051, 10.79], [9.102, 0.845, 12.89], [8.955, 9.348, 7.14], [4.761, 10.017, 12.636], [5.259, 4.156, 5.56], [3.434, 3.195, 15.814], [9.466, 9.81, 12.442], [4.041, 2.057, 16.802], [4.39, 1.754, 9.93], [9.937, 6.105, 12.345], [8.358, 6.497, 8.394], [2.05, 9.83, 11.829], [5.984, 2.864, 12.346], [3.4, 3.078, 11.924], [4.256, 7.725, 7.941], [8.579, 6.4, 9.991], [2.28, 8.963, 10.507], [6.817, 6.023, 8.318], [4.54, 1.005, 13.26], [8.735, 8.759, 13.337], [5.767, 9.17, 13.495], [5.581, 0.624, 9.739], [9.848, 2.943, 8.117], [9.446, 10.3, 8.354], [3.267, 9.36, 12.769], [4.066, 5.213, 5.938], [2.955, 2.106, 10.663], [5.896, 3.523, 7.97], [5.955, 1.586, 6.045], [10.474, 4.151, 5.827], [6.244, 3.152, 6.424], [1.408, 8.662, 8.177], [2.59, 8.597, 5.937], [10.284, 9.016, 6.215], [8.441, 7.936, 7.714], [7.059, 4.015, 11.946], [9.672, 1.609, 10.443], [6.064, 0.06, 6.658], [7.864, 3.404, 6.238], [1.165, 8.214, 6.644], [2.559, 4.74, 5.49], [1.379, 4.453, 7.993], [7.218, 0.882, 9.775], [2.297, 0.83, 11.351], [1.242, 4.994, 6.442], [0.971, 6.608, 6.473], [2.537, 6.571, 9.549], [9.612, 2.163, 12.02], [8.795, 0.387, 9.781], [5.277, 10.093, 11.011], [6.943, 4.165, 10.299], [9.262, 3.897, 6.902], [3.867, 6.323, 8.731], [0.598, 9.639, 12.479], [5.434, 0.229, 8.158], [4.122, 8.143, 6.343], [0.262, 7.326, 10.154], [6.134, 4.733, 9.031], [9.126, 5.378, 7.544], [7.634, 10.082, 6.501], [3.843, 5.244, 7.537], [3.884, 1.912, 18.841], [5.573, 7.578, 22.693], [5.572, 10.302, 22.5], [0.44, 1.971, 18.82], [9.073, 7.578, 22.692], [7.325, 5.092, 24.454], [0.195, 7.581, 19.002], [0.14, 3.67, 20.355], [9.075, 10.301, 22.5], [0.322, 2.651, 24.504], [9.073, 3.799, 24.081], [9.125, 4.983, 20.392], [7.179, 2.157, 18.904], [3.822, 5.092, 24.455], [9.071, 2.327, 22.692], [1.648, 9.723, 17.151], [3.822, 7.9, 24.506], [7.322, 2.65, 24.51], [9.008, 10.136, 20.356], [0.276, 8.938, 20.551], [9.006, 1.207, 19.002], [9.074, 9.048, 24.083], [0.324, 7.9, 24.506], [0.324, 10.343, 24.457], [3.851, 8.834, 20.732], [1.858, 4.805, 20.364], [5.649, 0.75, 18.708], [3.23, 9.492, 16.174], [5.702, 6.048, 18.781], [3.83, 0.961, 20.776], [0.437, 0.938, 20.783], [0.322, 5.093, 24.455], [2.074, 3.798, 24.081], [7.318, 7.554, 18.81], [5.245, 3.271, 19.372], [5.52, 8.645, 18.73], [7.323, 10.341, 24.457], [2.11, 8.618, 18.866], [7.352, 2.807, 17.1], [9.075, 5.052, 22.497], [2.21, 0.621, 18.749], [2.074, 10.301, 22.5], [5.574, 5.052, 22.498], [5.574, 2.327, 22.694], [7.577, 3.756, 20.098], [5.574, 3.799, 24.081], [7.322, 6.463, 22.981], [2.365, 3.243, 19.152], [7.24, 0.943, 20.856], [0.339, 6.234, 20.85], [2.074, 2.327, 22.692], [9.11, 6.203, 18.794], [3.823, 2.651, 24.507], [3.823, 1.212, 22.983], [5.773, 4.906, 20.382], [7.324, 7.9, 24.508], [2.072, 5.052, 22.498], [2.073, 9.048, 24.082], [10.444, 3.475, 17.692], [3.811, 5.784, 20.734], [0.322, 6.462, 22.98], [5.574, 9.049, 24.083], [0.322, 1.212, 22.981], [2.073, 7.579, 22.69], [3.823, 10.342, 24.458], [9.017, 8.811, 18.746], [0.229, 5.288, 15.325], [2.102, 9.972, 20.472], [1.804, 6.021, 18.752], [7.322, 1.213, 22.983], [3.822, 6.463, 22.98], [5.598, 9.978, 20.374], [9.296, 7.264, 15.255], [4.332, 3.33, 14.41], [9.75, 2.43, 15.437], [3.586, 4.68, 16.488], [3.852, 7.357, 19.169], [1.496, 4.776, 13.217], [0.497, 8.069, 17.022], [1.877, 3.06, 15.495], [1.37, 4.786, 16.916], [7.314, 8.927, 20.538], [6.95, 7.597, 11.861], [6.831, 5.309, 12.828], [5.612, 9.798, 16.132], [6.176, 4.973, 16.33], [7.349, 6.214, 20.845], [0.394, 0.793, 17.046], [7.2, 7.415, 16.85]]}, "structure_after_r2SCAN": {"cell_angstrom": [10.5, 10.5, 30.0], "elements": "O Si Si O O O Si O O O O Si O Si Si O Si Si O O O Si Si O O O O O O O O O Si O O O Si Si O O O Si O O O O Si O Si O Si O O O O Si O O Si Si O O Si Si O O Si O Si O O O Hf O O Hf O O Hf O O O Hf Hf Hf O O Hf O O Hf O O Hf O O O Hf O O O O O O Hf Hf O O O O O O O O O O O Hf Hf O O O O O O Hf Hf O O Hf O O Hf Hf Hf O O O O Hf O Hf Hf Hf Ba O Ba O Lu Ba O O Lu O Ba O Ba Ba O O O", "tags": "11011110011110101111101110110111100101000000001100000110011111001001000012212211222112212211122211111112211121121222122111212212221122222111122111111111111111111", "positions_angstrom": [[1.792, 2.72, 9.735], [1.586, 7.889, 9.562], [0.545, 3.571, 9.091], [0.518, 2.616, 12.615], [0.012, 4.583, 10.24], [8.585, 3.349, 12.13], [4.718, 2.488, 12.879], [4.433, 6.752, 5.504], [5.133, 9.379, 6.0], [8.944, 9.641, 10.881], [4.873, 5.543, 9.744], [9.968, 6.044, 10.77], [9.094, 0.878, 12.856], [8.955, 9.348, 7.14], [4.74, 9.917, 12.591], [5.259, 4.156, 5.56], [3.799, 3.135, 15.673], [9.434, 9.827, 12.464], [4.433, 1.969, 16.602], [4.369, 1.687, 9.909], [9.943, 6.167, 12.325], [8.358, 6.497, 8.394], [2.007, 9.831, 11.858], [6.116, 2.652, 12.132], [3.498, 3.032, 11.893], [4.256, 7.725, 7.941], [8.556, 6.374, 9.992], [2.174, 8.968, 10.53], [6.817, 6.023, 8.318], [4.577, 0.921, 13.171], [8.672, 8.826, 13.392], [5.747, 9.036, 13.406], [5.574, 0.572, 9.745], [9.848, 2.943, 8.117], [9.446, 10.3, 8.354], [3.232, 9.306, 12.754], [4.066, 5.213, 5.938], [2.956, 2.074, 10.658], [5.896, 3.523, 7.97], [5.955, 1.586, 6.045], [10.474, 4.151, 5.827], [6.244, 3.152, 6.424], [1.408, 8.662, 8.177], [2.59, 8.597, 5.937], [10.284, 9.016, 6.215], [8.441, 7.936, 7.714], [7.102, 3.924, 11.886], [9.679, 1.591, 10.409], [6.064, 0.06, 6.658], [7.864, 3.404, 6.238], [1.165, 8.214, 6.644], [2.559, 4.74, 5.49], [1.379, 4.453, 7.993], [7.216, 0.819, 9.786], [2.278, 0.819, 11.361], [1.242, 4.994, 6.442], [0.971, 6.608, 6.473], [2.554, 6.591, 9.569], [9.66, 2.164, 11.976], [8.797, 0.358, 9.788], [5.242, 9.995, 10.959], [6.987, 4.167, 10.259], [9.262, 3.897, 6.902], [3.867, 6.323, 8.731], [0.571, 9.64, 12.557], [5.434, 0.229, 8.158], [4.122, 8.143, 6.343], [0.224, 7.281, 10.05], [6.134, 4.733, 9.031], [9.126, 5.378, 7.544], [7.634, 10.082, 6.501], [3.843, 5.244, 7.537], [4.34, 1.691, 18.619], [6.048, 7.314, 22.452], [6.046, 10.038, 22.258], [0.921, 1.757, 18.627], [9.547, 7.314, 22.45], [7.799, 4.828, 24.213], [0.663, 7.368, 18.778], [0.612, 3.442, 20.167], [9.55, 10.037, 22.259], [0.797, 2.387, 24.263], [9.547, 3.535, 23.84], [9.604, 4.753, 20.148], [7.631, 1.923, 18.688], [4.296, 4.828, 24.214], [9.545, 2.063, 22.45], [2.118, 9.522, 16.923], [4.296, 7.636, 24.265], [7.797, 2.386, 24.269], [9.472, 9.906, 20.107], [0.74, 8.715, 20.31], [9.471, 0.998, 18.779], [9.549, 8.784, 23.842], [0.798, 7.636, 24.265], [0.798, 10.079, 24.216], [4.322, 8.576, 20.488], [2.325, 4.58, 20.143], [6.096, 0.516, 18.457], [3.703, 9.34, 15.955], [6.189, 5.797, 18.532], [4.302, 0.7, 20.541], [0.915, 0.703, 20.543], [0.796, 4.829, 24.214], [2.548, 3.534, 23.84], [7.78, 7.316, 18.582], [5.713, 3.01, 19.206], [5.983, 8.408, 18.486], [7.797, 10.077, 24.216], [2.581, 8.398, 18.627], [7.767, 2.545, 16.869], [9.549, 4.788, 22.256], [2.685, 0.395, 18.516], [2.548, 10.037, 22.259], [6.048, 4.788, 22.257], [6.048, 2.063, 22.453], [8.056, 3.541, 19.822], [6.048, 3.535, 23.84], [7.797, 6.199, 22.74], [2.839, 2.999, 18.989], [7.696, 0.694, 20.607], [0.797, 6.01, 20.614], [2.548, 2.062, 22.451], [9.588, 5.985, 18.542], [4.297, 2.387, 24.266], [4.297, 0.948, 22.742], [6.252, 4.671, 20.144], [7.798, 7.636, 24.267], [2.546, 4.788, 22.257], [2.548, 8.784, 23.841], [10.895, 3.301, 17.547], [4.288, 5.548, 20.494], [0.796, 6.198, 22.739], [6.048, 8.784, 23.842], [0.796, 0.948, 22.74], [2.547, 7.314, 22.449], [4.297, 10.078, 24.217], [9.484, 8.596, 18.483], [0.424, 5.092, 15.148], [2.586, 9.734, 20.234], [2.256, 5.808, 18.546], [7.796, 0.948, 22.742], [4.297, 6.199, 22.739], [6.054, 9.733, 20.132], [9.689, 7.217, 15.097], [4.702, 3.284, 14.276], [10.094, 2.267, 15.34], [3.956, 4.599, 16.372], [4.31, 7.102, 18.913], [1.633, 4.741, 13.052], [1.006, 7.819, 16.777], [2.253, 3.018, 15.295], [1.689, 4.69, 16.698], [7.782, 8.681, 20.28], [7.014, 7.481, 11.934], [6.773, 5.146, 12.836], [6.104, 9.651, 15.982], [6.592, 4.766, 16.056], [7.83, 5.976, 20.601], [0.858, 0.598, 16.836], [7.622, 7.212, 16.61]]}, "run_times": ["melt and quench of 2 cells with the learned potential PET-MAD, 64 runs (161 atoms): 1,954 to 5,116 s each on 4 vCPUs (AMD EPYC, Intel Xeon).", "r²SCAN relaxation, 128 runs (161 atoms): 110 to 1,022 s each on 16 vCPUs (AMD EPYC, Intel Xeon).", "HSE06 single point, 4 runs (161 atoms): 421 to 685 s each on 16 vCPUs (AMD EPYC, Intel Xeon)."]}